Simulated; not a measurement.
{"property": "migration barrier of a dopant or an impurity", "host": "HfSiO4", "host_structure": "zircon-type", "guest": "Au", "defect": "interstitial Au", "charge": 1, "unpaired_electrons": 0, "choice_of_charge": "A rough first look in r²SCAN tried the charges +3, +1 and −1. This one was taken as the lowest of those over part of the gap. It needn't be the stable one at a given Fermi level.", "definition": "The highest point of the lowest path that was found on which the guest can travel without end in at least one direction, counted from the defect's lowest form (a form is a relaxed local minimum), at a fixed charge and spin. As for diffusion in equilibrium, the path needn't pass through that form, though a guest that starts there has to get out of it first. The guest may take a host atom's site while that atom stays beside it (within 3.3 Å for the lowest form, unless the path has a lower one, and about 4.7 Å on the way, or 0.3 Å more in the larger cell). It leaves out the energy to form the defect, and any trapping at others.", "method": "Plane-wave PAW DFT in our DFT code, on the host's r²SCAN lattice, with the supercell fixed and all atoms free. Forms were relaxed from many starts and joined by climbing-image elastic bands, in r²SCAN at 420 eV, in 96 sites with one mean-value k-point. The search then went on from its low forms and hops in 324 sites with the Γ point. In all it took 62 relaxations and 34 bands in r²SCAN. r²SCAN's barrier is from single points on the deciding structures, at 520 eV with one mean-value k-point. HSE06's adds to each of those the change from r²SCAN to HSE06 in the 96-site cell, where both relaxed the forms and the bands. HSE06 had no search of its own. The barrier has no spin polarisation. Single points at 420 eV, with the searches' k-points, then tested the lowest form and the highest saddle against r²SCAN's triplet and, if that lay under 2.5 eV above, against a start with opposite spins. Warnings about magnetism can come from those. A charged cell has a uniform background, and no correction, which would nearly cancel in a barrier. There is no zero-point, thermal, spin–orbit or added dispersion term.", "known_errors": "Against measured barriers of interstitials, r²SCAN missed 13 in covalent semiconductors, mostly silicon, by 0.11 eV on average (at worst 0.75 too low); 5 of H, Li and He in TiO₂, SnO₂ and In₂O₃ by 0.42 eV on average (at worst 1.15 too low); and 10 loosely measured ones, most in nitrides, by 0.43 eV on average (at worst 1.15 too low). HSE06 did about as well. None was of a halogen or in HfO₂, ZrO₂ or Al₂O₃, and a measured barrier can include trapping or be along a harder direction. The search can miss a lower form or path. A second one, with other random starts and twice the effort, moved 3 of 97 barriers by over 0.1 eV. VASP, on the same structures, came within 0.02 eV of 18 r²SCAN barriers of closed-shell defects in hosts with a gap, on average, and 0.11 at worst.", "migration_barrier_eV": {"r2SCAN": 0.19, "HSE06": 0.15}, "r2SCAN_barrier_is_for_travel": "along [0 0 1]", "directions": {"about": "These are r²SCAN's as relaxed, and those by extent count from form A. Directions and planes are in the conventional cell, and stand for their equivalents, which together may span more dimensions than one path does. All but the lowest had a lighter search, and so are upper bounds.", "r2SCAN_barriers_by_extent_of_travel_eV": {"along [0 0 1]": 0.19, "in all three dimensions": 2.57}}, "path": {"about": "Structures and energies here are r²SCAN's as relaxed, before the final single points, and energies count from form A. A letter stands for all of a form's copies by symmetry, and a hop may be taken either way. Up to five of the lowest forms are listed, with those on the path. Other atoms than those named may lie well off their sites.", "forms": {"A": {"r2SCAN_energy_eV": 0.0, "is": "Au between the sites. Nearest to the guest are 2 O at 2.03 Å, 2 O at 2.45 to 2.46 Å and 2 Si at 2.50 to 2.52 Å."}}, "hops": [{"hop": 1, "between": ["A", "A"], "largest_moves": "Au by 1.5 Å", "r2SCAN_energies_along_it_eV": [0.0, 0.1, 0.19, 0.1, 0.0], "is_the_highest": true}], "a_sequence_of_hops_that_repeats": [1], "at_the_highest_saddle": "Nearest to the guest are 4 O at 2.16 to 2.25 Å, 1 Si at 2.50 Å, 1 Hf at 2.66 Å and 2 O at 2.66 Å."}, "r2SCAN_as_relaxed_by_sites_in_the_supercell_eV": {"96": 0.2, "324": 0.19, "96, for the larger cell's form and saddle": 0.2}, "structures": {"about": "The cells are the host's r²SCAN ones. The atoms are those within 4.5 Å of the guest, in Å from it, as r²SCAN relaxed them. The saddle needn't lie beside the lowest form.", "space_group": "I4_1/amd (141)", "conventional_cell_ang": [[6.582, 0.0, 0.0], [0.0, 6.582, 0.0], [0.0, 0.0, 5.971]], "supercell_ang": [[-9.872, 9.872, 8.957], [9.872, -9.872, 8.957], [9.872, 9.872, -8.957]], "lowest_form": ["Au 0.00 0.00 0.00", "O -0.28 2.00 -0.23", "O -0.28 -2.00 0.24", "O 2.10 -0.44 -1.18", "O 2.11 0.43 1.19", "Si -1.59 1.76 0.81", "Si -1.59 -1.77 -0.81", "O -1.64 0.51 1.90", "O -1.64 -0.53 -1.90", "Hf 2.02 1.73 -0.77", "Hf 2.02 -1.74 0.77", "O 0.65 1.61 -2.59", "O 0.65 -1.62 2.59", "O -2.69 1.67 -0.36", "O -2.69 -1.68 0.36", "Hf -1.49 1.67 -2.28", "Hf -1.49 -1.68 2.28", "Si 1.91 1.65 2.25", "Si 1.91 -1.67 -2.24", "O 1.92 2.86 1.15", "O 1.92 -2.87 -1.15", "O 0.63 1.62 3.25", "O 0.63 -1.64 -3.25", "O -1.56 2.93 1.89", "O -1.56 -2.95 -1.89", "O 1.89 3.74 -1.17", "O 4.01 1.69 -0.36", "Hf -1.46 1.66 3.77", "O 1.89 -3.76 1.17", "Hf -1.46 -1.68 -3.76", "O 4.01 -1.70 0.36", "O -1.42 0.43 -4.15", "O -1.46 3.73 -1.84", "O -1.42 -0.44 4.15", "O 3.09 1.69 -2.67", "O -1.46 -3.74 1.84", "O 3.09 -1.71 2.67", "Si 1.84 1.63 -3.71", "Si 1.84 -1.65 3.72"], "highest_saddle": ["Au 0.00 0.00 0.00", "O 2.08 0.36 -0.49", "O -0.36 -2.08 0.50", "O -1.90 0.49 -1.08", "O -0.49 1.90 1.08", "Si -1.77 1.77 0.00", "Hf 1.88 -1.88 0.00", "O 0.50 -1.80 -1.90", "O 1.80 -0.50 1.90", "Si 1.79 1.62 -1.52", "Si -1.62 -1.79 1.52", "Hf 1.80 1.65 1.54", "Hf -1.65 -1.80 -1.54", "O 0.49 1.55 -2.51", "O -1.55 -0.50 2.51", "O 1.73 2.79 -0.39", "O -2.79 -1.73 0.39", "O -1.67 2.89 -1.13", "O -2.89 1.67 1.13", "O -1.57 -0.50 -3.36", "O 0.50 1.57 3.36", "Hf -1.62 1.62 -3.01", "Hf -1.62 1.61 3.01", "Si 1.72 -1.74 -2.98", "Si 1.74 -1.72 2.98", "O 2.95 -1.81 -1.92", "O 1.81 -2.95 1.92", "O 3.86 -1.76 0.41", "O 1.76 -3.86 -0.41", "O 2.95 1.67 -2.63", "O -1.67 -2.95 2.63", "O 3.83 1.62 1.11", "O -1.62 -3.83 -1.11", "O 1.73 -0.50 -4.03", "O 0.50 -1.73 4.03", "O 1.73 3.68 1.92", "O -3.68 -1.73 -1.92"]}, "warnings_in_any_run_including_those_set_aside": {"cutoff_below_recommended": "The cutoff of 420 eV is below the recommended 500 eV.", "changed_orbitals": "An atom's p, d or f electrons moved to other orbitals or atoms between two SCF runs.", "neb_end_point": "The last end point is at least 2.114 eV higher than another geometry on the same side of the energy maximum, so the barrier from this end point is underestimated.", "neb_electronic_states": "The barrier may be based on energies from two different electronic states."}, "run_times": ["a first look at one charge, with several r²SCAN relaxations side by side, in our DFT code (97 atoms): 616 s on 16 vCPUs (AMD EPYC).", "a stretch of the search, which is many r²SCAN relaxations and elastic bands, in our DFT code, 2 runs (97 to 325 atoms): 2,557 to 4,553 s each on 16 vCPUs (AMD EPYC).", "r²SCAN single point, in our DFT code, 2 runs (97 atoms): 24 s each on 16 vCPUs (AMD EPYC).", "r²SCAN single point, at the higher cutoff and on the finer mesh, in our DFT code, 2 runs (325 atoms): 141 to 142 s each on 16 vCPUs (AMD EPYC).", "relaxations in r²SCAN and then in HSE06, in our DFT code (97 atoms): 123 s on 16 vCPUs (AMD EPYC).", "elastic bands in r²SCAN and then in HSE06, with their ends' relaxations, in our DFT code (97 atoms): 412 s on 16 vCPUs (AMD EPYC).", "HSE06 single point, in our DFT code (97 atoms): 67 s on 16 vCPUs (AMD EPYC).", "r²SCAN single points that test a closed shell against spin-polarised states, in our DFT code, 3 runs (97 to 325 atoms): 72 to 296 s each on 16 vCPUs (AMD EPYC)."]}